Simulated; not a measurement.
{"film": "amorphous Nb₂O₅", "guest": "Ru", "method": "Plane-wave PAW DFT in our DFT code, at Γ, in fixed periodic cells with one added atom of the guest. Many starts were proposed by a learned potential, and r²SCAN found every structure here, with a cutoff of 330 eV, coarse grids and a held total spin. Energies are single points at those structures, with a free spin and the program's search for lower electronic states, in r²SCAN, r²SCAN+rVV10 and PBEsol at 570 eV, and in HSE06 and DD-PBE0 at 510 eV. (The cutoffs are smooth, and the program's warnings quote their upper ends, 10% higher.) Another method may prefer another site, spin or path than r²SCAN's. DD-PBE0 is PBE0 with 1/ε∞ of exact exchange, here 0.21. A full shell with a wide gap was tested for a magnetic state only in r²SCAN. There is no spin–orbit coupling, and no thermal or zero-point term. A cell's highest filled and lowest empty Kohn–Sham levels are given where they lie at the guest, shifted for its images, which can put them outside the gap.", "cells": "The film is modelled by 6 periodic cells, with no surface, which were chosen from 8 for a low energy and a wide gap. First the learned potential PET-MAD-S 1.6 quenched them from the melt at a median rate of about 60 K/ps, with springs to keep hot anions from pairing. r²SCAN, in an earlier build of our DFT code, then aged each by keeping whichever of over 100 local disturbances lowered it, and r²SCAN+rVV10 relaxed it to zero stress. This record uses 2 of them.", "check_against_measurements": "We found no measured energy of solution or charge level to check these against. Ten ions' bonds in silica, two silicate glasses and As₂Se₃ were a mean of 3.7% from those in X-ray absorption, and mostly too long, which missed our mark of 3%. The measured ions have compensating charges nearby, which these lack, and six are in a glass of another composition.", "known_errors": "Cells scatter by a median 0.14 eV, and in 10 trials another seed's first search moved the stablest energy by a mean of 0.15 eV (each about 6% of a typical one), and at worst by 0.65 eV. In cells four times as large, 9 energies at charge +1 moved by a mean of 0.02 eV (about 1%), 16 at +2 by 0.10 eV (2%), and 10 at higher charges by 0.25 eV (5%), and at worst by 0.53 eV. About a tenth of charged sites have a potential that is centred away from the guest, and can be further off. VASP's r²SCAN, at the same structures, differed from 21 energies of solution by a mean of 0.04 eV (1.5%). A search twice as hard found a site over 0.1 eV lower for 16 of 81 charges, and ended that much higher for 3. Real films have rarer and deeper sites, and other defects, than a few small cells do, and their density may differ.", "film_alone": {"atoms_in_a_cell": {"Nb": 30, "O": 75}, "density_g_per_cm3": 4.68, "r²SCAN_permittivity_at_Γ_as_a_median_of_three_cells": {"static": 28.26, "optical": 4.8}, "gap_at_Γ_eV": {"r²SCAN": 3.12, "r²SCAN+rVV10": 3.12, "PBEsol": 2.72, "HSE06": 4.12, "DD-PBE0": 4.53}}, "definitions": "An energy of solution is that of moving one atom from its own crystal (hcp Ru, relaxed in each semilocal method on a dense mesh), or from the vacuum, to the lowest site found in a cell. Any electrons go to or from the middle of that method's gap. A real contact sets another Fermi level, and each eV higher adds the charge × 1 eV, so a negative energy needn't mean that the metal dissolves. A charge is the whole cell's, and needn't be the guest's oxidation state. Its images are corrected by Kumagai and Oba's scheme. Charges from −1 to +4 were tried. A learned potential relaxed over 100 starts in a cell, in its voids and its bonds, and at each charge r²SCAN relaxed the lowest few and some others. In cell 1 r²SCAN also started from low sites found there for Au and Mo. In cell 2 r²SCAN also started from low sites found there for W, Fe and Mo. The guest replaces no atom, so a slow reaction with the film could end lower. A charge has values only if r²SCAN leaves no loose electron, hole or spin in the film in at least half of the cells, though the film's own bonds may take up or give a pair of electrons. A level under 0 or over the gap lies in a band. Two of the film's atoms count as bonded up to 0.33 Å over their covalent radii's sum, unless both are Si, Ge, B or P and they share two or more N, O or C neighbours. A bond is listed as broken or made only if their distance also changes by over 0.5 Å, and a metal's contacts with metals, Si or Ge aren't listed.", "references'_moments_μB": {"the_free_atom": 4.0}, "doubts": ["Some of these results are doubtful; see the notes after them."], "notes_on_the_results": {"doubts": ["At charge 0 in cell 2, the film ends 0.14 eV lower in r²SCAN once the guest is taken out again, and that gain isn't counted.", "At charge 0, the cells' sites rank quite differently in PBEsol than in r²SCAN, so the mean there is probably too high, and its levels unsure.", "At charge +1 in cell 1, in r²SCAN, r²SCAN+rVV10, PBEsol, HSE06 and DD-PBE0, an electron lies in the film, away from the guest.", "At charge +1 in cell 1, the program questions the state or energy in HSE06 and DD-PBE0 (gap_may_close).", "At charge +2 in cell 2, the film ends 0.42 eV lower in r²SCAN once the guest is taken out again, and that gain isn't counted.", "At charge +3 in cell 2, a site that was lower only by the film's own settling was passed over.", "At charge +4 in cell 2, a site that was lower only by the film's own settling was passed over."]}, "run_times": ["the guest's starting places, by geometry alone, 2 runs: 6 to 7 s each on 4 vCPUs (AMD EPYC).", "relaxations with a learned potential, and not DFT, 24 runs (106 atoms): 3 to 21 s each on one shared H100.", "relaxations at each charge, in r²SCAN at the searches' cutoff, in our DFT code, 2 runs (106 atoms): 239 to 305 s each on one H200.", "relaxations at each charge, in r²SCAN at the searches' cutoff, in our DFT code, 11 runs (106 atoms): 847 to 6,626 s each on 4 vCPUs (AMD EPYC 9755, Intel Xeon).", "single points in r²SCAN, then r²SCAN+rVV10, then PBEsol, with the search for lower states, in our DFT code, 12 runs (105 to 106 atoms): 90 to 976 s each on 8 vCPUs (AMD EPYC, AMD EPYC 9755, Intel Xeon).", "single points in HSE06, then DD-PBE0, with the search for lower states, in our DFT code, 2 runs (105 atoms): 14 to 19 s each on one H200.", "relaxations of the film with the guest taken out, in r²SCAN at the searches' cutoff, in our DFT code, 7 runs (105 atoms): 94 to 2,531 s each on 4 vCPUs (AMD EPYC 9755, Intel Xeon).", "single points in HSE06, then DD-PBE0, with the search for lower states, in our DFT code, 3 runs (106 atoms): 702 to 1,195 s each on 16 vCPUs (AMD EPYC, Intel Xeon 6975P-C).", "single points in HSE06, then DD-PBE0, with the search for lower states, in our DFT code, 7 runs (106 atoms): 31 to 53 s each on one H100.", "single points in r²SCAN, with the search for lower states, in our DFT code, 6 runs (105 atoms): 84 to 332 s each on 8 vCPUs (AMD EPYC 9755).", "the free atom in r²SCAN, in our DFT code (1 atoms): 29 s on 8 vCPUs (AMD EPYC).", "the free atom in r²SCAN+rVV10, in our DFT code (1 atoms): 34 s on 8 vCPUs (AMD EPYC).", "the free atom in PBEsol, in our DFT code (1 atoms): 9 s on 8 vCPUs (AMD EPYC).", "the free atom in HSE06, in our DFT code (1 atoms): 70 s on 8 vCPUs (AMD EPYC).", "the free atom in DD-PBE0, in our DFT code (1 atoms): 143 s on 8 vCPUs (AMD EPYC).", "the guest's own crystal, relaxed in r²SCAN, in our DFT code (2 atoms): 16 s on 8 vCPUs (AMD EPYC).", "the guest's own crystal, relaxed in r²SCAN+rVV10, in our DFT code (2 atoms): 17 s on 8 vCPUs (AMD EPYC).", "the guest's own crystal, relaxed in PBEsol, in our DFT code (2 atoms): 9 s on 8 vCPUs (AMD EPYC)."]}